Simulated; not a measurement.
{"formula": "LaCu3O4", "space_group": "Pm-3n", "property": "optical response and colour of a metal", "method": {"name": "r²SCAN+U (U = 3 eV on Cu)", "program": "dft", "known_error": "In our tests on 21 metals, its reflectance near 633 nm missed the measured one by 4 percentage points in the median, but by 19 to 28 in copper, TiN and AuAl₂, and in an earlier test by 38 in VN."}, "notes": ["The spectrum is that of independent particles, without local fields or spin–orbit coupling. The free electrons' damping isn't calculated, but taken as 0.1 eV. The transitions between bands are smeared by 0.1 eV, and their lifetimes, which would smooth peaks and dips, are left out.", "A reflectance is a flat surface's at normal incidence, and the colour is that of its mirror reflection in daylight. They and ε are means over polarisations. The film is free-standing and has that mean ε, and the sunlight is AM1.5G. The sphere is far smaller than the wavelength, and a value for a range is a mean over photon energy.", "The lowest plasmon is taken as the first energy at which ε₁ rises through zero with an ε₂ under 2, or under 5 if that zero is sharp. The strongest peak of energy loss can lie far higher.", "The remaining notes are on the crystal's structure and ground state.", "r²SCAN+U can choose the wrong magnetic order, or give one to a crystal that really has none."], "caution": "The crystal's structure or ground state is in some doubt; see the notes after the results.", "values": {"unscreened_plasma_energy_of_free_electrons_eV": 1.98, "lowest_plasmon_eV": 1.26, "interband_onset_eV": null, "width_of_clear_window_above_plasmon_eV": 1.16, "reflectance_percent": {"450 nm": 19, "550 nm": 17, "633 nm": 12, "650 nm": 12}, "permittivity_at_633_nm": {"ε1": 4.4, "ε2": 0.23}, "interband_ε2": {"0.5 eV": 16, "0.75 eV": 3.8, "1 eV": 2.2, "1.25 eV": 0.55, "1.5 eV": 0.17, "2 eV": 0.2, "3 eV": 3.2, "5 eV": 4.7}, "colour_CIELAB": {"L*": 47, "a*": -5, "b*": -7, "C*": 9}, "sunlight_absorbed_by_an_opaque_piece_percent": 75, "daylight_through_a_10_nm_film_percent": 87, "absorption_of_a_small_sphere_in_water_um2_per_um3": {"400 to 700 nm": 4.2, "700 to 1350 nm": 13}, "mean_interband_ε2_from_800_to_2500_nm": 2.9}, "structure": {"cell": {"a": 5.763}, "sites": [["La", "2a", 0, 0, 0], ["Cu", "6c", 0.25, 0, 0.5], ["O", "8e", 0.25, 0.25, 0.25]], "relaxed_in": "r²SCAN+U (U = 3 eV on Cu)", "starting_structure": "a calculated one from the Alexandria database"}, "ground_state": {"method": "r²SCAN+U", "program": "dft", "energy_above_hull_meV_per_atom": 79, "magnetic_order": "ferromagnetic", "kind_of_order_is_decided_in_this_method": false}, "notes_on_the_results": {"notes": ["With the transitions between bands, the lowest plasmon lies at 1.26 eV, where the mean ε₁ rises through zero and ε₂, with the free electrons' part, is 0.72.", "Up to 8 eV, the mean ε₂ of the transitions between bands has local peaks of 4.8 at 5.3 eV and 4.2 at 7.0 eV. It is already over 1 at 0.3 eV, the lowest energy that is looked at, so no onset is given. But it falls under 1 higher up. Counting only energies below 5 eV, it stays there longest from 1.15 eV, and that stretch ends at 2.42 eV. It stays under 1 from the plasmon up to 2.42 eV, which is a clear window of 1.16 eV.", "Between 0.5 and 5 eV, a small sphere of it in water absorbs with its most prominent peak at 1.05 eV, where its cross-section for each volume is 47 μm² per μm³ and ε is −2.7 + 2.0i. The sphere's plasmon needs ε₁ near −3.5 and a small ε₂.", "r²SCAN+U puts the filled d bands of Cu too high, so any transitions from them begin too low, in a true metal by some tenths of an eV. These are the figures of the magnetic order that is given, and can change much with that order. The plasma energy and colour can be far off if the moments are false. r²SCAN+U misplaces the f levels of La, so the transitions from or to them are unreliable.", "The remaining notes are on the crystal's structure and ground state.", "The magnetic order is undecided, since the lowest states are too close to rank with confidence.", "The crystal comes out as a metal with its U, which suits insulators: a U favours moments, and an order of charges or orbitals that would open a gap can be missed."]}, "run_times": {"this_property": ["r²SCAN+U single point with independent-particle optics (16 atoms, 500 k-points, 86 empty bands, spin-polarised): 14 min on 16 vCPUs (AMD EPYC)."]}}